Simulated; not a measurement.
{"formula": "C22H10N8PtS8", "space_group": "P-1", "property": "refractive index and optical absorption", "method": {"name": "r²SCAN+rVV10 by independent particles, moved to HSE06's gap, without excitons, local fields, phonons or spin–orbit coupling", "program": "dft", "known_error": "In our tests on three crystals of molecules or rare-gas atoms the refractive index was 6 to 9% too high, partly because their relaxed cells are denser than the measured ones."}, "notes": ["If p, d or f levels of Pt form a band edge, spin–orbit coupling mixes them, which can brighten a weak or forbidden transition, though not one that parity forbids, and can shrink the spread between polarisations.", "The onsets rest on HSE06's gap, which is too narrow in such crystals, and leave out excitons, which lower a real edge and so take back much of that error, or reverse it. In our two tests, that gap lay 0.3 and 0.4 eV above the measured edge of absorption."], "caution": "The crystal's structure or ground state is in some doubt; see the notes after the results.", "structure": {"cell": {"a": 6.576, "b": 9.976, "c": 10.236, "alpha": 87.26, "beta": 78.2, "gamma": 79.47}, "sites": [["Pt", "1a", 0, 0, 0], ["C", "2i", 0.0422, 0.703, 0.1196], ["C", "2i", 0.1079, 0.5848, 0.192], ["C", "2i", 0.147, 0.2789, 0.9236], ["C", "2i", 0.1594, 0.136, 0.5669], ["C", "2i", 0.16, 0.2669, 0.5149], ["C", "2i", 0.2621, 0.3871, 0.9072], ["C", "2i", 0.3234, 0.9367, 0.689], ["C", "2i", 0.3189, 0.3374, 0.5282], ["C", "2i", 0.3209, 0.074, 0.6315], ["C", "2i", 0.4812, 0.1444, 0.6438], ["C", "2i", 0.4791, 0.276, 0.5931], ["N", "2i", 0.1548, 0.4905, 0.2573], ["N", "2i", 0.1812, 0.8618, 0.6748], ["N", "2i", 0.3508, 0.4785, 0.8946], ["N", "2i", 0.4735, 0.8855, 0.7595], ["H", "2i", 0.0342, 0.082, 0.5583], ["H", "2i", 0.0368, 0.3155, 0.4637], ["H", "2i", 0.3164, 0.4396, 0.487], ["H", "2i", 0.3973, 0.6696, 0.3951], ["H", "2i", 0.3946, 0.9044, 0.3059], ["S", "2i", 0.1979, 0.8273, 0.0966], ["S", "2i", 0.2054, 0.7143, 0.7454], ["S", "2i", 0.2559, 0.1286, 0.9913], ["S", "2i", 0.4594, 0.741, 0.8265]], "relaxed_in": "r²SCAN+rVV10", "starting_structure": "a measured one from the Crystallography Open Database"}, "values": {"refractive_index_at_long_wavelengths": 2.48, "electronic_permittivity": 6.18, "refractive_index_at_589_nm": 3.15, "refractive_index_at_589_nm_by_polarisation": {"at 53° from b": 2.08, "at 32° from a": 2.83, "at 41° from b": 4.53}, "birefringence_at_long_wavelengths": 0.419, "birefringence_at_589_nm": 2.452, "abbe_number": null, "onset_of_direct_absorption_at_1_per_μm_eV": 0.88, "onset_above_band_gap_eV": 0.01, "onset_of_direct_absorption_at_10_per_μm_eV": 0.91, "direct_absorption_at_589_nm_per_μm": 9.5, "efficiency_of_an_ideal_solar_cell_0.5_μm_thick_by_direct_absorption_percent": 14.1}, "ground_state": {"method": "r²SCAN+rVV10", "program": "dft", "energy_above_hull_meV_per_atom": 327, "magnetic_order": "none"}, "notes_on_the_results": {"notes": ["Every transition is moved up by 0.34 eV, which makes the least direct gap 0.88 eV, as in HSE06. That is also its band gap, to within 0.02 eV.", "The transition across r²SCAN+rVV10's least direct gap, at Γ, is weak: its Kane energy 2|p|²/m is 0.17 eV, as a mean over polarisations. The first transition at that point whose mean Kane energy is 1 eV or more lies 2.34 eV higher. But absorption is strong just above that gap, so the transition across the least direct gap doesn't describe the edge.", "Some polarisation reaches 1 per μm at 0.88 eV, and at 1.13 eV all of them do, a spread of 0.26 eV. The first polarisation lies at 50° from b and the last nearly perpendicular to the ac plane, 40° apart.", "Up to 8 eV, the mean ε₂, smoothed by 0.1 eV, has 7 peaks, of which the lowest in energy and the most prominent are 6.9 at 1.0 eV, 4.0 at 2.2 eV, 3.9 at 3.4 eV and 6.4 at 4.6 eV.", "Light of 589 nm lies above the direct gap, so the index there is the real part of a complex one, which we haven't tested and which can change fast with the wavelength. The mean index doesn't rise from 656 nm to 486, where it is 2.39 and 2.03, so it has no Abbe number.", "The mean indices, the absorption, its onsets and the efficiency are from n and k averaged over the three principal polarisations, whose permittivities are the eigenvalues of the complex tensor. The electronic permittivity is the mean of those eigenvalues in the static limit, and so needn't be the mean index squared. At 589 nm the three polarisations have indices of 2.09, 2.83 and 4.53, and coefficients 4πk/λ of 3.8, 2.2 and 22 per μm. The onsets that are given for single polarisations are for linear ones, which needn't be these. Where the polarisations differ much, a real film or powder can be far from their mean, depending on its grains' size and orientation.", "Sunlight (AM1.5G) offers 52.1 mA/cm² above the band gap of 0.87 eV, of which a film 500 nm thick on a mirror, with no reflection at its front, absorbs 27.1. With only the radiative loss of a perfect absorber with that gap, a film's efficiency would be 14.1%.", "At photon energies where a polarisation has a negative ε₁ and an ε₂ under 0.05, it reflects light and hardly absorbs it, so its k counts as zero in the absorption, the onsets and the efficiency. That holds for a uniform film, and for these smeared lines, which have no far tails. Lines with tails could absorb much of that light, and so could a film of very fine grains, unless all three ε₁ are negative. Counting that k would raise the efficiency from 14.1 to 18.9%.", "The remaining notes are on the crystal's structure and ground state.", "In our tests on crystals of molecules, so narrow a gap in r²SCAN+rVV10 was typically 25 to 40% narrower than HSE06's."]}, "run_times": {"this_property": ["HSE06 single point with band energies (49 atoms, 18 k-points, bands at 8 k-points): 59 s on 32 vCPUs (Intel Xeon).", "HSE06 single point (49 atoms, 18 k-points): 35 s on 32 vCPUs (Intel Xeon).", "r²SCAN+rVV10 single point with independent-particle optics (49 atoms, 60 k-points, 30-point k-mesh for the optics, 248 bands, k·p interpolation between the k-points): 65 s on 16 vCPUs (Intel Xeon).", "r²SCAN+rVV10 single point with independent-particle optics (49 atoms, 60 k-points, 1 k-point for the optics, 67 empty bands): 44 s on 16 vCPUs (Intel Xeon).", "Together these used 79 vCPU-minutes."]}}